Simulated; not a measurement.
{"material": "amorphous SiO₂/largely crystalline HfO₂ with an oxide layer of 75% Sr and 25% Li", "family": "dipole layers between amorphous silica and largely crystalline hafnia", "design": {"dopant": "Sr", "codopant": "Li", "share": 25}, "added_cations_1e14_per_cm2": {"Li": 1.81, "Sr": 5.44}, "method": "Learned potentials made this structure. NEP89 quenched the two films, and PET-MAD relaxed them, and then, with every mass set to 25 u, melted the middle of the stack at 5000 K, held it at 3200 K for 4.5 ps, cooled it to 1400 K in 9 ps and then to 100 K, and relaxed it. r²SCAN at 500 eV (PAW, Γ point, dipole correction) then relaxed it for up to 12 steps, towards 0.12 eV/Å. Atoms tagged 0 stayed where the potentials put them, and those tagged 2 moved as one body. The undoped stacks' and crystalline oxides' values were calculated beforehand in the DFT code, with the same PAW files. A threshold shift is the vacuum step of a blank, which is the same stack with a layer of HfO₂, less this stack's.", "check_against_measurements": "This method missed its check: for six elements, differences between mean shifts were 0.32 V off, where 0.25 was allowed and predicting no change gives 0.44. That supports a large change's direction, and not its size. The other quantities are unchecked. No measured shift was compared for Li. Measured with Sr alone, in other stacks: the most negative of five caps of unknown dose (Kirsch et al., Applied Physics Letters, 2008), whose shifts were 0.25 to 0.6 V in size (Sivasubramani et al., VLSI Symposium 2007).", "limits": "There is no silicon channel, gate metal or fixed charge, and the layer was put at the interface by hand. The potentials have no explicit long-range electrostatics. PET-MAD's energies favour large dipoles more than r²SCAN's do, so it probably exaggerates differences between layers. The slab's free faces can set its gap. The melt's height is fixed by an assumed volume for each oxide, which the added thickness mostly repeats.", "note": "This is one small glass. Its step scatters from glass to glass by 0.6 to 1.2 V, depending on the layer, so only the mean of many is a prediction. A state's shares are as the DFT code divides it among the atoms, and another division would give other shares.", "zero_of_the_shifts": "The blank only adds HfO₂ to HfO₂, which should shift nothing, yet its vacuum step lies 0.26 ± 0.05 V from that of the stack with no layer, for an unknown cause. So the zero of these shifts is unsure by about that much, and those from the blank were mostly more negative than the measured ones.", "threshold_shift_of_all_cells_V": {"mean": -1.219, "standard_error": 0.075, "cells": 128, "mean_from_the_stack_with_no_layer": -0.954}, "r2SCAN": {"vacuum_step_hafnia_less_silica_eV": -1.728, "slab_gap_eV": 3.935, "highest_filled_state_shares": {"O": 0.94, "Si": 0.03, "Hf": 0.0, "Li": 0.0, "Sr": 0.02}, "lowest_empty_state_shares": {"O": 0.4, "Si": 0.0, "Hf": 0.6, "Li": 0.0, "Sr": 0.0}, "threshold_shift_V": 0.432, "largest_force_left_eV_per_angstrom": 0.068, "dopants": {"Li": {"effective_coordination_number": 3.59, "oxygen_bond_angstrom": 1.942, "share_of_its_oxygens_on_Si": 0.86, "share_of_its_oxygens_on_Hf": 0.14}, "Sr": {"effective_coordination_number": 5.36, "oxygen_bond_angstrom": 2.56, "share_of_its_oxygens_on_Si": 0.52, "share_of_its_oxygens_on_Hf": 0.61}}, "Si_O_Si_bridges": 43, "oxygens_on_one_Si": 10, "O_O_bonds": 0}, "structure_from_the_learned_potentials": {"cell_angstrom": [10.5, 10.5, 29.0], "elements": "O O Si O O O O Si O O O Si O O O Si O Si Si O O O O O O O Si O Si Si O O O Si O O Si O Si O Si O O O O Si O O Si O Si O O O O Si O O Si O O Si Si O O Si Si O Si Si O O O O Hf O O O O O O O O O Hf Hf O Hf Hf O O Hf O Hf O O O Hf O Hf Hf O O O O O O Hf Hf O O O Hf Hf O O Hf O Hf O O Hf O O O Hf O O O O Hf Hf O Hf O O O Hf O O O O Hf Hf Li O O Sr Sr O Sr O Li O Sr Sr O O Sr", "tags": "100010011000011001001011001001101010111110011001111100111000010011110011221211122212221211122112112121212221221112121211222212211112221121112121111111111111111", "positions_angstrom": [[6.472, 8.979, 10.098], [10.329, 9.98, 5.648], [3.38, 1.358, 6.351], [6.757, 5.049, 8.545], [0.514, 9.311, 10.273], [6.169, 8.656, 5.847], [4.841, 9.188, 8.03], [4.443, 5.996, 11.993], [5.935, 1.968, 15.395], [3.032, 5.545, 5.422], [8.821, 7.913, 5.724], [7.364, 7.682, 6.391], [7.902, 3.769, 6.576], [8.51, 7.328, 10.489], [3.218, 2.132, 10.558], [0.332, 0.782, 6.466], [10.494, 8.426, 7.756], [4.188, 2.064, 9.331], [10.331, 9.633, 8.845], [9.469, 2.91, 8.572], [9.045, 4.76, 10.357], [4.723, 3.605, 9.172], [5.143, 5.899, 10.506], [5.372, 0.906, 9.586], [10.488, 4.592, 6.868], [1.016, 7.548, 5.457], [10.119, 3.683, 9.86], [3.54, 8.05, 6.085], [9.413, 3.357, 7.011], [6.849, 4.459, 12.572], [10.342, 2.339, 13.585], [0.295, 0.471, 8.069], [0.149, 2.704, 11.017], [10.304, 8.426, 6.126], [4.542, 7.555, 12.557], [1.853, 0.997, 6.03], [0.817, 9.468, 11.869], [7.891, 5.685, 12.475], [3.722, 8.952, 12.204], [8.503, 1.194, 14.998], [0.897, 2.084, 12.344], [9.912, 2.078, 6.144], [6.963, 6.157, 6.087], [6.519, 3.815, 11.082], [0.942, 4.537, 9.353], [3.625, 4.202, 6.189], [1.872, 6.428, 7.588], [2.964, 5.475, 12.058], [7.832, 8.388, 9.465], [4.085, 9.492, 10.707], [5.828, 4.595, 9.799], [10.393, 9.016, 13.126], [3.558, 1.579, 7.958], [3.666, 2.724, 5.499], [7.293, 3.278, 13.575], [5.182, 9.771, 9.537], [3.889, 9.99, 13.4], [4.324, 0.111, 5.884], [2.386, 6.914, 6.104], [5.187, 4.408, 6.556], [7.48, 7.823, 7.99], [9.091, 6.045, 11.379], [4.714, 9.126, 6.428], [2.556, 3.998, 7.412], [10.458, 6.174, 12.118], [10.118, 1.582, 15.034], [7.092, 1.768, 14.288], [2.15, 8.53, 12.067], [6.7, 4.818, 6.933], [1.29, 4.928, 7.824], [10.247, 2.748, 16.161], [8.758, 9.698, 9.224], [6.375, 5.759, 23.513], [1.125, 8.513, 21.753], [2.852, 3.606, 17.726], [1.116, 5.786, 21.561], [4.676, 10.047, 17.799], [1.2, 7.472, 17.888], [8.149, 9.882, 17.796], [4.628, 8.515, 21.741], [4.627, 0.54, 21.556], [6.375, 0.509, 23.509], [9.865, 7.058, 19.528], [2.872, 5.761, 23.507], [9.877, 9.633, 22.05], [8.123, 1.796, 23.146], [2.878, 4.657, 19.851], [8.124, 7.045, 23.143], [0.904, 0.67, 19.461], [4.703, 7.527, 18.064], [1.097, 4.814, 17.767], [4.625, 1.798, 23.139], [4.623, 3.264, 21.75], [4.814, 0.729, 19.401], [6.328, 5.045, 19.816], [9.874, 8.198, 23.578], [4.386, 4.94, 17.651], [8.042, 0.494, 19.459], [6.372, 8.2, 23.565], [4.474, 5.943, 19.386], [4.624, 7.05, 23.134], [7.708, 7.306, 18.239], [6.372, 2.95, 23.574], [9.815, 8.307, 16.033], [1.12, 3.261, 21.75], [9.872, 5.756, 23.513], [8.13, 8.51, 21.752], [0.967, 8.683, 15.042], [9.87, 4.38, 22.043], [9.871, 2.948, 23.57], [2.853, 7.249, 19.733], [9.985, 4.553, 19.914], [8.232, 5.738, 19.375], [2.871, 4.381, 22.043], [9.81, 9.797, 19.935], [2.878, 8.2, 23.564], [2.828, 8.713, 18.198], [9.878, 0.508, 23.522], [10.135, 3.41, 18.063], [1.805, 6.974, 14.526], [2.872, 2.949, 23.57], [2.878, 9.632, 22.039], [8.13, 0.534, 21.565], [4.626, 5.785, 21.557], [6.28, 8.486, 15.753], [1.123, 1.796, 23.142], [2.879, 0.508, 23.507], [2.201, 2.87, 12.802], [0.956, 9.913, 17.973], [6.35, 9.751, 19.888], [6.359, 8.714, 17.646], [6.374, 4.381, 22.044], [8.121, 3.257, 21.75], [1.121, 7.047, 23.142], [1.454, 2.349, 18.619], [4.132, 2.134, 18.207], [8.122, 5.784, 21.561], [1.164, 6.068, 19.411], [8.395, 4.418, 17.867], [2.858, 10.173, 19.794], [1.12, 0.538, 21.561], [6.562, 1.783, 19.218], [6.381, 9.633, 22.039], [9.838, 8.505, 18.065], [2.503, 3.866, 11.117], [5.416, 5.135, 13.051], [1.172, 0.527, 12.076], [8.016, 9.23, 14.199], [6.252, 3.357, 17.386], [9.576, 1.758, 19.118], [3.679, 0.808, 15.756], [0.618, 0.336, 15.18], [1.613, 6.741, 12.504], [2.782, 3.169, 15.868], [1.316, 4.508, 14.403], [4.509, 1.634, 12.443], [2.738, 8.976, 16.154], [6.726, 0.658, 13.206], [4.216, 7.232, 15.225]]}, "structure_after_r2SCAN": {"cell_angstrom": [10.5, 10.5, 29.0], "elements": "O O Si O O O O Si O O O Si O O O Si O Si Si O O O O O O O Si O Si Si O O O Si O O Si O Si O Si O O O O Si O O Si O Si O O O O Si O O Si O O Si Si O O Si Si O Si Si O O O O Hf O O O O O O O O O Hf Hf O Hf Hf O O Hf O Hf O O O Hf O Hf Hf O O O O O O Hf Hf O O O Hf Hf O O Hf O Hf O O Hf O O O Hf O O O O Hf Hf O Hf O O O Hf O O O O Hf Hf Li O O Sr Sr O Sr O Li O Sr Sr O O Sr", "tags": "100010011000011001001011001001101010111110011001111100111000010011110011221211122212221211122112112121212221221112121211222212211112221121112121111111111111111", "positions_angstrom": [[6.448, 9.034, 10.102], [10.329, 9.98, 5.648], [3.38, 1.358, 6.351], [6.757, 5.049, 8.545], [0.535, 9.27, 10.239], [6.169, 8.656, 5.847], [4.841, 9.188, 8.03], [4.362, 6.09, 11.918], [5.586, 2.025, 15.058], [3.032, 5.545, 5.422], [8.821, 7.913, 5.724], [7.364, 7.682, 6.391], [7.902, 3.769, 6.576], [8.49, 7.392, 10.487], [3.093, 2.224, 10.507], [0.332, 0.782, 6.466], [10.494, 8.426, 7.756], [4.126, 2.09, 9.34], [10.331, 9.633, 8.845], [9.469, 2.91, 8.572], [8.966, 4.81, 10.303], [4.723, 3.605, 9.172], [5.106, 5.956, 10.454], [5.272, 0.912, 9.66], [10.488, 4.592, 6.868], [1.016, 7.548, 5.457], [10.063, 3.746, 9.823], [3.54, 8.05, 6.085], [9.413, 3.357, 7.011], [6.751, 4.563, 12.553], [10.036, 2.332, 13.362], [0.295, 0.471, 8.069], [0.081, 2.727, 10.923], [10.304, 8.426, 6.126], [4.447, 7.642, 12.507], [1.853, 0.997, 6.03], [0.723, 9.505, 11.829], [7.789, 5.786, 12.425], [3.636, 9.047, 12.122], [8.218, 1.207, 14.873], [0.741, 2.104, 12.268], [9.912, 2.078, 6.144], [6.963, 6.157, 6.087], [6.457, 3.869, 11.089], [0.901, 4.595, 9.353], [3.625, 4.202, 6.189], [1.872, 6.428, 7.588], [2.888, 5.555, 11.952], [7.801, 8.435, 9.45], [3.939, 9.38, 10.56], [5.794, 4.63, 9.782], [10.174, 9.043, 12.97], [3.558, 1.579, 7.958], [3.666, 2.724, 5.499], [7.204, 3.435, 13.609], [5.123, 9.78, 9.531], [3.86, 10.195, 13.185], [4.324, 0.111, 5.884], [2.386, 6.914, 6.104], [5.187, 4.408, 6.556], [7.48, 7.823, 7.99], [9.014, 6.076, 11.342], [4.714, 9.126, 6.428], [2.556, 3.998, 7.412], [10.373, 6.092, 12.116], [9.813, 1.64, 14.835], [6.888, 1.856, 14.106], [2.057, 8.61, 12.159], [6.7, 4.818, 6.933], [1.29, 4.928, 7.824], [9.887, 2.905, 15.865], [8.755, 9.725, 9.218], [5.897, 6.095, 23.116], [0.647, 8.849, 21.355], [2.394, 3.896, 17.376], [0.639, 6.121, 21.164], [4.214, 10.354, 17.419], [0.736, 7.761, 17.442], [7.683, 10.179, 17.422], [4.151, 8.851, 21.343], [4.15, 0.876, 21.158], [5.897, 0.845, 23.111], [9.404, 7.338, 19.135], [2.395, 6.096, 23.11], [9.4, 9.969, 21.653], [7.645, 2.132, 22.748], [2.412, 4.973, 19.455], [7.646, 7.381, 22.745], [0.442, 0.963, 19.07], [4.285, 7.84, 17.764], [0.625, 5.094, 17.356], [4.147, 2.134, 22.742], [4.146, 3.599, 21.353], [4.36, 1.033, 19.017], [5.853, 5.33, 19.426], [9.397, 8.534, 23.18], [3.908, 5.294, 17.218], [7.575, 0.81, 19.068], [5.895, 8.536, 23.167], [4.015, 6.24, 19.0], [4.147, 7.386, 22.737], [7.24, 7.625, 17.914], [5.895, 3.286, 23.177], [9.282, 8.499, 15.721], [0.643, 3.597, 21.352], [9.394, 6.092, 23.116], [7.653, 8.846, 21.355], [0.584, 8.705, 14.909], [9.392, 4.716, 21.645], [9.394, 3.284, 23.173], [2.364, 7.541, 19.338], [9.513, 4.853, 19.517], [7.753, 6.019, 18.97], [2.393, 4.717, 21.645], [9.335, 10.101, 19.548], [2.4, 8.535, 23.166], [2.382, 9.004, 17.858], [9.4, 0.843, 23.124], [9.666, 3.694, 17.698], [1.418, 6.999, 14.441], [2.394, 3.285, 23.172], [2.4, 9.968, 21.642], [7.652, 0.87, 21.167], [4.148, 6.121, 21.16], [5.854, 8.624, 15.413], [0.645, 2.132, 22.744], [2.401, 0.844, 23.109], [1.995, 2.922, 12.788], [0.513, 10.178, 17.612], [5.891, 10.079, 19.515], [5.91, 9.031, 17.256], [5.897, 4.717, 21.647], [7.643, 3.592, 21.353], [0.644, 7.383, 22.744], [0.998, 2.656, 18.283], [3.689, 2.478, 17.895], [7.644, 6.12, 21.164], [0.69, 6.36, 18.987], [7.924, 4.705, 17.455], [2.402, 10.485, 19.422], [0.642, 0.874, 21.164], [6.111, 2.084, 18.767], [5.903, 9.968, 21.642], [9.328, 8.796, 17.716], [2.322, 3.932, 11.078], [5.311, 5.232, 13.006], [1.066, 0.557, 12.018], [7.612, 9.276, 13.815], [5.765, 3.624, 16.918], [9.122, 2.05, 18.744], [3.139, 0.993, 15.374], [0.364, 0.443, 14.993], [1.515, 6.788, 12.403], [2.403, 3.409, 15.552], [0.772, 4.642, 14.18], [4.396, 1.89, 12.408], [2.401, 9.128, 15.828], [6.625, 0.87, 12.891], [3.812, 7.176, 15.153]]}, "run_times": ["melt and quench of 2 cells with the learned potential PET-MAD, 64 runs (159 atoms): 2,457 to 6,247 s each on 4 vCPUs (AMD EPYC, Intel Xeon).", "r²SCAN relaxation, 128 runs (159 atoms): 148 to 805 s each on 16 vCPUs (AMD EPYC, Intel Xeon).", "HSE06 single point, 4 runs (159 atoms): 485 to 818 s each on 16 vCPUs (AMD EPYC, Intel Xeon)."]}